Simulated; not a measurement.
{"property": "how strain changes a hop's barrier", "host": "zinc-blende ZnSe", "formula": "ZnSe", "defect": "an interstitial As", "symbol": "As_i", "method": "Plane-wave PAW DFT, in a supercell of 256 sites with one k-point away from Γ, Gaussian smearing of 0.01 eV and no symmetry, at 0 K and without vibrations, dispersion or spin–orbit coupling. The starts are the lowest form and the highest saddle of the lowest path for long-range travel that a search with elastic bands had found in r²SCAN, without strain and with an older build. r²SCAN relaxed the atoms to 0.005 eV/Å without strain, and to 0.01 at each strain of the series. The saddle, to twice those forces, came from a minimum-mode search that tested its curvature and order once but not its ends, and was mostly followed by relaxations across that mode and our own Newton steps along it. HSE06 and PBEsol each moved the atoms again, without strain. Each method has its own lattice and elastic constants, and its cutoff's middle is 450 eV in r²SCAN, 390 eV in HSE06 and 390 eV in PBEsol. Each relaxed cell was searched for lower electronic states. A strained one starts from the unstrained structure and magnetic order, so another form may come lower under strain. Dipoles come from the stress less the perfect supercell's, averaged over the defect's own symmetry. Charged formation energies have Kumagai and Oba's correction, with r²SCAN's static permittivity and its slope in the strain. Their dipoles take the band edge's own slope, in place of the program's estimated offset. A barrier is a plain difference of energies.", "known_error": "This kind missed its check against measurements. The main methods missed five measured migration volumes, all small, by 93% of their mean size on average. Only one was in a host with a gap, germanium, where r²SCAN has the right sign but over twice the size. No saddle's anisotropy was checked. A migration volume can depend on the supercell's size, mostly in oxides and Ge. In r²SCAN a larger supercell changed 13 of 77 migration volumes by over 10% and 0.5 Å³, with a median of 19% among those. Ten of them were among the 32 in oxides, and two among the five in Ge.", "definitions": "Strain and stress are positive in tension. The conventional cell's a lies along x and its b in the plane of x and y, and tensors are listed as xx, yy, zz, yz, xz and xy. The elastic dipole is minus the formation energy's slope in the strain, with the atoms' chemical potentials fixed. The relaxation volume is that energy's slope in the pressure, where 1 Å³ is 6.24 meV/GPa. It's the crystal's change of volume at a fixed number of sites. An atom's listed neighbours are only its nearest, and may leave out bonds that are over about a tenth longer. A charged defect's values depend on where its electrons go, and have the Fermi level tied to the valence band's top unless they name the conduction band. Where a strain splits either edge, dipoles and slopes take its mean. The barrier is the saddle's energy over the lowest form's, which needn't lie beside it, and leaves out the defect's formation. The migration dipole is the saddle's less the mean over the lowest form's orientations, and a positive migration volume means that pressure raises the barrier. Under biaxial strain the crystal is a film on the named plane with a free face, and under uniaxial stress a bar along the named direction with free sides, both by linear elasticity. Slopes are for the printed orientation under each equivalent plane or direction. The series takes at each sign the one that lowers the energy most, as if the defect could turn, and does so for the form and the saddle separately, so it gives the easiest copy of this hop, which needn't be enough for long-range travel. The barrier's slopes hold only while a strain splits the lowest form's orientations by less than kT.", "notes": ["Another saddle on the path lay within 0.15 eV of this one, and could become the highest under strain.", "This charge needn't be the stable one at a given Fermi level.", "The series has no value for the saddle at a biaxial strain of -2%, since its run didn't finish."], "host_crystal": {"space_group": "F-43m", "a_b_c_Å": {"r²SCAN": [5.667, 5.667, 5.667], "HSE06": [5.701, 5.701, 5.701], "PBEsol": [5.634, 5.634, 5.634]}, "volume_per_atom_Å3": {"r²SCAN": 22.74, "HSE06": 23.16, "PBEsol": 22.35}, "bulk_modulus_GPa": {"r²SCAN": 65, "HSE06": 62, "PBEsol": 65}, "elastic_constants_in_r²SCAN_GPa": {"C11": 90, "C12": 53, "C44": 41}, "band_gap_eV": {"r²SCAN": 1.88, "HSE06": 2.34, "PBEsol": 1.24}, "gap_under_pressure_meV_per_GPa": {"r²SCAN": 65.6, "HSE06": 72.1, "PBEsol": 60.9}}, "lowest_form": {"charge": 1, "net_spin_μB": 0, "structure_in_r²SCAN": {"point_group_within_0.04_Å": "m", "in_words": "One As lies between the sites, with 1 Zn at 2.31 Å and 2 Se at 2.46 Å. One Zn lies between the sites, with 2 Se at 2.31 to 2.41 Å and 1 As at 2.31 Å. A site of Zn, which in the perfect crystal has 4 neighbours at a mean 2.45 Å, is empty, with 3 Se at 2.78 to 2.81 Å and 1 Se at 2.97 Å from its middle. The host's other largest moves are Se by 0.56 Å, Se by 0.37 Å, Se by 0.37 Å and Se by 0.37 Å.", "nearest_atoms_Å": ["Zn -0.21 0.21 -1.08", "As 0.42 -0.42 1.05", "Se -1.79 1.78 -1.68", "Se 1.40 -1.41 -1.87", "Se -1.76 -1.29 1.78", "Se 1.29 1.76 1.78"]}, "Bader_charges_and_volumes_in_r²SCAN": "As +0.11 e and 22.7 Å³; Zn +0.70 e and 17.1 Å³; the perfect host's Se -0.84 e and 30.9 Å³; the perfect host's Zn +0.84 e and 14.6 Å³", "elastic_dipole_eV": {"r²SCAN": [10.9, 10.9, 18.0, -0.1, 0.1, -1.2], "HSE06": [10.2, 10.2, 17.2, 0.0, 0.0, -1.3], "PBEsol": [10.3, 10.3, 16.9, -0.3, 0.3, -0.8]}, "relaxation_volume_Å3": {"r²SCAN": 32.6, "HSE06": 32.3, "PBEsol": 30.8}, "relaxation_volume_with_the_Fermi_level_at_the_conduction_band_Å3": {"r²SCAN": 43.1, "HSE06": 43.8, "PBEsol": 40.6}}, "saddle": {"charge": 1, "net_spin_μB": 0, "structure_in_r²SCAN": {"point_group_within_0.04_Å": "1", "in_words": "One As lies between the sites, with 1 Se at 2.38 Å, 1 Zn at 2.40 Å and 1 Se at 2.61 Å. One Se has 1 As at 2.38 Å and 3 Zn at 2.44 to 2.63 Å, and lies 1.00 Å from a site of Se, which in the perfect crystal has 4 neighbours at a mean 2.45 Å. The host's other largest moves are Zn by 0.52 Å, Zn by 0.40 Å, Se by 0.39 Å and Se by 0.36 Å.", "nearest_atoms_Å": ["Se -0.10 -0.79 -0.88", "As 0.10 0.79 0.88", "Zn -2.10 1.35 1.68", "Zn -2.13 -1.81 -1.78", "Zn 0.93 -1.97 1.10", "Se 2.03 -0.06 2.42", "Zn 1.15 1.33 -1.79", "Se -0.56 2.98 2.82"]}, "Bader_charges_and_volumes_in_r²SCAN": "As +0.04 e and 22.9 Å³; Se -0.67 e and 28.4 Å³", "elastic_dipole_eV": {"r²SCAN": [12.3, 14.4, 12.7, 4.0, -5.9, 2.1], "HSE06": [10.7, 12.9, 12.4, 3.3, -6.2, 1.3], "PBEsol": [10.9, 13.4, 9.8, 3.6, -4.0, 3.6]}, "relaxation_volume_Å3": {"r²SCAN": 32.2, "HSE06": 30.9, "PBEsol": 28.0}, "relaxation_volume_with_the_Fermi_level_at_the_conduction_band_Å3": {"r²SCAN": 42.7, "HSE06": 42.5, "PBEsol": 37.8}}, "hop": {"largest_moves_between_its_ends": "As by (0.9, 0.2, -1.4) Å, Zn by (1.0, 0.2, 0.3) Å and Se by (0.0, -0.9, -0.5) Å", "barrier_eV": {"r²SCAN": 0.74, "HSE06": 0.72, "PBEsol": 0.6}, "migration_dipole_eV": {"r²SCAN": [-1.0, 1.2, -0.5, 4.0, -5.9, 2.1], "HSE06": [-1.8, 0.4, -0.1, 3.3, -6.2, 1.3], "PBEsol": [-1.6, 0.9, -2.7, 3.6, -4.0, 3.6]}, "migration_volume_Å3": {"r²SCAN": -0.3, "HSE06": -1.3, "PBEsol": -2.8}, "slopes_of_the_barrier": {"meV_per_%_of_biaxial_strain": {"(0 0 1)": {"r²SCAN": -8, "HSE06": 13, "PBEsol": -26}, "(0 1 0)": {"r²SCAN": 29, "HSE06": 23, "PBEsol": 54}, "(1 0 0)": {"r²SCAN": -18, "HSE06": -23, "PBEsol": -1}}, "meV_per_%_of_strain_under_uniaxial_stress": {"[1 1 0]": {"r²SCAN": -25, "HSE06": -6, "PBEsol": -49}, "[1 -1 0]": {"r²SCAN": 17, "HSE06": 19, "PBEsol": 22}, "[1 0 -1]": {"r²SCAN": -44, "HSE06": -50, "PBEsol": -12}, "[0 1 1]": {"r²SCAN": -49, "HSE06": -45, "PBEsol": -37}, "[0 1 -1]": {"r²SCAN": 30, "HSE06": 22, "PBEsol": 36}, "[1 0 1]": {"r²SCAN": 73, "HSE06": 73, "PBEsol": 67}}}, "classical_rates_with_an_assumed_prefactor_of_1e13_per_s": {"at_400_°C": {"log10_of_hops_per_s": {"r²SCAN": 7.5, "HSE06": 7.6, "PBEsol": 8.5}, "factor_at_1_GPa_of_pressure": {"r²SCAN": 1.0, "HSE06": 1.2, "PBEsol": 1.3}, "range_of_the_methods_in_decades": 1.1}}}, "agreement_of_the_methods": "Each of the defect's volumes and slopes has 3 methods. Of the 14 that aren't close to zero, they differ on the sign of 1 (the biaxial slope for the barrier on (0 0 1)), and their range is a median 32% of the largest size.", "series_in_r²SCAN": {"hydrostatic_pressure": {"volume_change_%": [-1.5, 0.0, 1.5], "pressure_GPa": [1.01, 0.0, -0.94], "lowest_form": {"mean_distance_from_As_to_its_1_nearest_Zn_Å": [2.31, 2.314, 2.318]}, "saddle": {"mean_distance_from_As_to_its_2_nearest_Se_Å": [2.537, 2.496, 2.5]}, "barrier_eV": [0.729, 0.739, 0.74]}, "biaxial_strain_on_(0 0 1)_unless_another_is_named": {"strain_%": [-2.0, -1.0, 0.0, 1.0, 2.0], "stress_GPa": [-1.73, -0.84, 0.0, 0.78, 1.52], "volume_change_per_unit_strain": 0.83, "lowest_form": {"plane": ["(0 0 1)", "(0 0 1)", null, "(0 1 0)", "(0 1 0)"], "mean_distance_from_As_to_its_1_nearest_Zn_Å": [2.317, 2.315, 2.314, 2.318, 2.322]}, "saddle": {"plane": [null, "(0 1 0)", null, "(1 0 0)", "(1 0 0)"], "mean_distance_from_As_to_its_2_nearest_Se_Å": [null, 2.524, 2.496, 2.486, 2.48]}, "barrier_eV": [null, 0.8, 0.739, 0.77, 0.797]}, "uniaxial_stress_along_[1 1 0]_unless_another_is_named": {"strain_%": [-1.0, 0.0, 1.0], "stress_GPa": [-0.83, 0.0, 0.8], "volume_change_per_unit_strain": 0.42, "lowest_form": {"direction": ["[1 1 0]", null, "[0 1 -1]"], "mean_distance_from_As_to_its_1_nearest_Zn_Å": [2.315, 2.314, 2.314]}, "saddle": {"direction": ["[1 0 1]", null, "[0 1 1]"], "mean_distance_from_As_to_its_2_nearest_Se_Å": [2.497, 2.496, 2.492]}, "barrier_eV": [0.728, 0.739, 0.72]}}, "run_times": ["r²SCAN relaxation and search for lower states of the perfect supercell, in the DFT code (256 atoms): 343 s on 32 vCPUs (Intel Xeon).", "r²SCAN relaxation and search for lower states, in the DFT code (257 atoms): 868 s on 32 vCPUs (Intel Xeon Platinum 8488C).", "r²SCAN relaxations and searches for lower states under strain of the perfect supercell, in the DFT code, 8 runs (256 atoms): 743 to 1,732 s each on 32 vCPUs (AMD EPYC 9755, Intel Xeon 6975P-C).", "r²SCAN relaxations and searches for lower states under strain, in the DFT code (257 atoms): 4,966 s on 32 vCPUs (AMD EPYC 9755).", "r²SCAN saddle search and search for lower states, in the DFT code (257 atoms): 4,197 s on 32 vCPUs (Intel Xeon 6975P-C).", "r²SCAN saddle searches and searches for lower states under strain, in the DFT code (257 atoms): 16,382 s on 32 vCPUs (Intel Xeon 6975P-C).", "HSE06 relaxation and search for lower states of the perfect supercell, in the DFT code (256 atoms): 89 s on one H100.", "HSE06 relaxation and search for lower states, in the DFT code (257 atoms): 117 s on one H100.", "HSE06 saddle search and search for lower states, in the DFT code (257 atoms): 229 s on one H100.", "PBEsol relaxation and search for lower states of the perfect supercell, in the DFT code (256 atoms): 365 s on 32 vCPUs (AMD EPYC 9755).", "PBEsol relaxation and search for lower states, in the DFT code (257 atoms): 541 s on 32 vCPUs (AMD EPYC 9755).", "PBEsol saddle search and search for lower states, in the DFT code (257 atoms): 1,924 s on 32 vCPUs (Intel Xeon 6975P-C)."]}